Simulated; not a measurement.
{"formula": "CoNi7Si8", "space_group": "P-1", "property": "core-level shift in X-ray photoemission", "of": {"line": "Ni 2p", "reference": "NiAl, in space group 221"}, "method": {"name": "r²SCAN without spin–orbit coupling, with a core electron lifted to the Fermi level on one atom in a supercell of 64 atoms, and the valence electrons relaxed (ΔSCF). Our own script subtracts the reference crystal's result", "program": "VASP 6.6.1", "known_error": "In our tests on 43 lines of metals it missed the measured shifts by 0.3 eV on average, and Pd's and Pt's in intermetallics were about 0.6 too high."}, "notes": ["The sites of Ni are numbered as the structure lists them, and a value without a site is the mean over its atoms.", "A positive shift is a higher binding energy than the reference's. The initial-state part is from the level's depth in the ground state, and the screening part is positive where the hole is screened less well than in the reference. Satellites, vibrations and surfaces are left out.", "The level's depth is from the crystal's own cell, and the screening part from two runs of the supercell with the same settings, with the hole and without. There the hole's atom is a species of its own, and the others may have softer PAW files.", "The reference was calculated at its measured structure.", "The remaining notes are on the crystal's structure and ground state.", "r²SCAN puts the magnetic metals Cr, Fe and Co too low in energy beside many of their compounds, so one that has been made can seem unstable, most of all where that element is among its competing phases."], "values": {"binding_energy_from_the_fermi_level_eV": 853.56, "binding_energy_shift_eV": 0.76, "initial_state_part_eV": 0.71, "screening_part_eV": 0.05, "binding_energy_from_the_fermi_level_by_site_eV": {"Ni1": 853.53, "Ni2": 853.57, "Ni3": 853.55, "Ni4": 853.54, "Ni5": 853.57, "Ni6": 853.58, "Ni7": 853.55}, "binding_energy_shift_by_site_eV": {"Ni1": 0.74, "Ni2": 0.77, "Ni3": 0.75, "Ni4": 0.74, "Ni5": 0.77, "Ni6": 0.78, "Ni7": 0.75}, "initial_state_part_by_site_eV": {"Ni1": 0.7, "Ni2": 0.7, "Ni3": 0.71, "Ni4": 0.71, "Ni5": 0.7, "Ni6": 0.73, "Ni7": 0.71}, "screening_part_by_site_eV": {"Ni1": 0.04, "Ni2": 0.07, "Ni3": 0.04, "Ni4": 0.03, "Ni5": 0.07, "Ni6": 0.05, "Ni7": 0.04}, "counted_from": "the Fermi level", "reference_counted_from": "the Fermi level"}, "structure": {"cell": {"a": 7.584, "b": 7.594, "c": 8.358, "alpha": 114.41, "beta": 114.36, "gamma": 95.2}, "sites": [["Co", "2i", 0.0947, 0.2865, 0.374], ["Ni", "2i", 0.0367, 0.3459, 0.8735], ["Ni", "2i", 0.1533, 0.9639, 0.1242], ["Ni", "2i", 0.2126, 0.9029, 0.6225], ["Ni", "2i", 0.2856, 0.5969, 0.3752], ["Ni", "2i", 0.3476, 0.5366, 0.8774], ["Ni", "2i", 0.4047, 0.2145, 0.6269], ["Ni", "2i", 0.4658, 0.1552, 0.1263], ["Si", "2i", 0.0152, 0.4361, 0.6228], ["Si", "2i", 0.0686, 0.9912, 0.3747], ["Si", "2i", 0.1823, 0.265, 0.1284], ["Si", "2i", 0.2335, 0.8173, 0.873], ["Si", "2i", 0.262, 0.6828, 0.1252], ["Si", "2i", 0.3176, 0.2359, 0.8755], ["Si", "2i", 0.4259, 0.51, 0.6218], ["Si", "2i", 0.4865, 0.0684, 0.3751]], "relaxed_in": "r²SCAN", "starting_structure": "an ordered model of a disordered alloy, made by putting other elements into a structure from the Materials Project or the Crystallography Open Database and relaxing it with the learned potential PET-OMat"}, "ground_state": {"method": "r²SCAN", "program": "our DFT code", "energy_above_hull_meV_per_atom": 2, "magnetic_order": "none"}, "run_times": {"this_property": ["VASP, r²SCAN ground state with its core levels, 2 runs: 33 s (2 atoms, 8,788 k-points) and 1.8 h (32 atoms, 294 k-points) on 16 vCPUs.", "VASP, r²SCAN ΔSCF core-level binding energy from a ground state and a core-hole run, 8 runs: from 3.7 min (32 atoms, 4×4×4 k-mesh) to 34 min (64 atoms, 32 k-points) on 16 vCPUs, summing to 3.1 h.", "Together these used 79 vCPU-hours.", "Its runs, timed or not, include those on its reference."]}}